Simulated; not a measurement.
{"formula": "ScPd2InGa2", "space_group": "P-3m1", "property": "relaxed structure and formation energy", "method": {"name": "r²SCAN", "program": "dft", "known_error": "On alloys and other crystals with few anions or none in our tests, it missed measured formation enthalpies by 0.05 eV per atom and volumes by 1.5% on average. Its competing phases and elements may have used any of our builds. Put on one zero, their energies agreed within 0.13 meV per atom in nine of ten, but about one magnetic run in fifty ended in another state."}, "notes": ["A learned potential took the relaxation's first steps, and DFT finished it. No distortion of lower symmetry was looked for, except any that an order of spins or orbitals brings, so the crystal may be unstable against one.", "The hull is built from a list of measured and predicted phases of these elements, in the same method. Most of those were relaxed by a learned potential and then loosely by DFT, which in a few left the potential's cell as it was.", "In our tests the cohesive energies of 22 transition metals missed by 0.4 eV per atom on average, and a compound carries its elements' errors in proportion.", "The states at the Fermi level are averaged over about 0.1 eV.", "Our list of phases has no other structure of this formula, so none was compared."], "structure": {"cell": {"a": 4.421, "c": 6.115}, "sites": [["Sc", "1a", 0, 0, 0], ["Pd", "2d", "1/3", "2/3", 0.2535], ["In", "1b", 0, 0, 0.5], ["Ga", "2d", "1/3", "2/3", 0.783]], "relaxed_in": "r²SCAN", "before_relaxation": {"source": "a calculated one from the Alexandria database", "space_group": "P-3m1", "cell": {"a": 4.453, "c": 6.198}, "sites": [["Sc", "1a", 0, 0, 0], ["Pd", "2d", "1/3", "2/3", 0.2537], ["In", "1b", 0, 0, 0.5], ["Ga", "2d", "1/3", "2/3", 0.7859]]}}, "values": {"formation_energy_eV_per_atom": -0.64, "energy_above_hull_meV_per_atom": 92, "cohesive_energy_eV_per_atom": 4.02, "band_gap_eV": 0.0, "states_at_fermi_level_per_eV_per_atom": 0.47, "unenhanced_sommerfeld_coefficient_mJ_per_K2_per_mol_of_atoms": 1.11, "density_g_per_cm3": 8.21, "volume_Å3_per_atom": 17.25, "magnetic_order": "none", "dimensions_of_bonding": 3, "is_polar": false, "nearest_neighbours_Å": {"Pd–Ga": 2.56, "Sc–Ga": 2.88, "Pd–In": 2.96}, "neighbours": {"Sc": "6 Ga at 2.88 Å, 6 Pd at 2.99 Å and 2 In at 3.06 Å", "Pd": "5 Ga (3 at 2.56, 1 at 2.88 and 1 at 3.24 Å), 3 In at 2.96 Å and 3 Sc at 2.99 Å", "In": "6 Pd at 2.96 Å, 2 Sc at 3.06 Å and 6 Ga at 3.08 Å", "Ga": "5 Pd (3 at 2.56, 1 at 2.88 and 1 at 3.24 Å), 3 Sc at 2.88 Å and 3 In at 3.08 Å"}, "shortest_distances_of_other_pairs_Å": {"Ga–Ga": 3.68, "Pd–Pd": 3.95}, "lowest_mixture_of_other_formulas": [{"formula": "ScPdGa2", "space_group": "Cmcm", "share_of_atoms": 0.556, "formation_energy_eV_per_atom": -0.793, "structure_is_by_analogy": true}, {"formula": "Pd2In3", "space_group": "P-3m1", "share_of_atoms": 0.278, "formation_energy_eV_per_atom": -0.556, "structure_is_from": "the Materials Project"}, {"formula": "ScPd3Ga2", "space_group": "P6_3/mmc", "share_of_atoms": 0.167, "formation_energy_eV_per_atom": -0.824, "structure_is_by_analogy": true}], "energy_above_that_mixture_meV_per_atom": 92}, "notes_on_the_results": {"notes": ["The formation energy is relative to hcp Sc (ferromagnetic in r²SCAN, unlike the real metal; the moments lower that metal by about 40 meV per Sc atom), fcc Pd (ferromagnetic in r²SCAN, unlike the real metal; the moments lower that metal by about 10 meV per Pd atom), tetragonal In and α-Ga.", "No lower state came from starting with parallel or opposed spins."]}, "run_times": {"relaxation_and_ground_state": ["The learned potential PET-MAD, first guess at the structure, which DFT may not use (6 atoms): 11 s on 4 vCPUs (AMD EPYC).", "r²SCAN single point, 7 runs: from 7 s (6 atoms, 108 k-points, spin-polarised) to 30 s (12 atoms, 192 k-points, spin-polarised, light settings) on 4 vCPUs, summing to 95 s.", "r²SCAN single point, 2 runs (12 atoms, 192 k-points, spin-polarised, light settings): 8 to 9 s each on 16 vCPUs (AMD EPYC).", "r²SCAN relaxation (6 atoms, 450 k-points, 7 steps): 14 s on 4 vCPUs (AMD EPYC).", "r²SCAN relaxation (6 atoms, 972 k-points, 5 steps): 7 s on 16 vCPUs (Intel Xeon).", "r²SCAN single point with band energies (6 atoms, 525 k-points, bands at 231 k-points): 24 s on 4 vCPUs (Intel Xeon).", "Together these used 16 vCPU-minutes."]}}